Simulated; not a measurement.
{"formula": "K2LiBO3", "space_group": "C2", "property": "refractive index and optical absorption", "method": {"name": "r²SCAN by independent particles, moved to HSE06's gap, without excitons, local fields, phonons or spin–orbit coupling", "program": "dft", "known_error": "In our tests on 54 crystals with direct gaps over 1.2 eV, it missed the refractive index measured below the gap by 3% on average, while Abbe numbers were about a quarter too high, and absorption near the edge was often only half the measured."}, "notes": ["The remaining notes are on the crystal's structure and ground state.", "The gap in r²SCAN is typically 20 to 30% too narrow, by our tests."], "structure": {"cell": {"a": 8.718, "b": 6.062, "c": 7.329, "beta": 102.9}, "sites": [["K", "2a", 0, 0, 0], ["K", "2b", 0, 0.1625, 0.5], ["K", "4c", 0.1741, 0.6646, 0.6764], ["Li", "4c", 0.1354, 0.4066, 0.9687], ["B", "4c", 0.1477, 0.6389, 0.2166], ["O", "4c", 0.0674, 0.4374, 0.2116], ["O", "4c", 0.13, 0.8072, 0.3351], ["O", "4c", 0.2409, 0.6661, 0.0856]], "relaxed_in": "r²SCAN", "starting_structure": "a measured one from the Crystallography Open Database"}, "values": {"refractive_index_at_long_wavelengths": 1.57, "electronic_permittivity": 2.47, "refractive_index_at_589_nm": 1.59, "refractive_index_at_589_nm_by_polarisation": {"at 41° from a": 1.57, "along b": 1.59, "at 28° from c": 1.6}, "birefringence_at_long_wavelengths": 0.03, "birefringence_at_589_nm": 0.031, "abbe_number": 63, "onset_of_direct_absorption_at_1_per_μm_eV": 6.47, "onset_above_band_gap_eV": 0.94, "onset_of_direct_absorption_at_10_per_μm_eV": 7.88, "direct_absorption_at_589_nm_per_μm": 0, "efficiency_of_an_ideal_solar_cell_0.5_μm_thick_by_direct_absorption_percent": 0.0}, "ground_state": {"method": "r²SCAN", "program": "dft", "energy_above_hull_meV_per_atom": 0, "magnetic_order": "none"}, "notes_on_the_results": {"notes": ["Every transition is moved up by 1.05 eV, which makes the least direct gap 5.54 eV, as in HSE06. That is also its band gap, to within 0.02 eV.", "The transition across r²SCAN's least direct gap, at Γ, is weak: its Kane energy 2|p|²/m is 0.04 eV, as a mean over polarisations. The first transition at that point whose mean Kane energy is 1 eV or more lies 0.96 eV higher.", "Direct absorption that is under 1 per μm, but can still matter in a thick piece, begins at the least direct gap of 5.54 eV.", "Some polarisation reaches 1 per μm at 6.39 eV, and at 6.80 eV all of them do, a spread of 0.41 eV. The first polarisation lies at 29° from a and the last at 48° from c, 84° apart.", "Up to 13 eV, the mean ε₂, smoothed, has a peak of 2.9 at 9.3 eV.", "The onsets share the error of HSE06's gap. In our tests on crystals other than halides to which it gave 4 to 6 eV, HSE06 missed 14 measured band gaps by 0.4 eV on average, nearly always too narrow, and 28 edges of absorption by as much, either way."]}, "run_times": {"this_property": ["HSE06 single point with band energies (14 atoms, 30 k-points, bands at 5 k-points): 20 s on 16 vCPUs (AMD EPYC).", "r²SCAN single point with independent-particle optics, 2 runs (14 atoms, 96 k-points): 11 s (1 k-point for the optics, 25 empty bands) and 2.3 min (42 empty bands) on 4 vCPUs (AMD EPYC).", "Together these used 15 vCPU-minutes."]}}